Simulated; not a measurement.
{"formula": "Fe3OF5", "space_group": "Cmmm", "property": "relaxed structure and formation energy", "method": {"name": "r²SCAN+U (U = 2.5 eV on Fe)", "program": "dft", "known_error": "On oxides and halides with a U in our tests, it missed measured formation enthalpies by 0.03 eV per atom and volumes by 1% on average. Its competing phases and elements may have used any of our builds. Put on one zero, their energies agreed within 0.13 meV per atom in nine of ten, but about one magnetic run in fifty ended in another state."}, "notes": ["A learned potential took the relaxation's first steps, and DFT finished it. No distortion of lower symmetry was looked for, except any that an order of spins or orbitals brings, so the crystal may be unstable against one.", "The hull is built from a list of measured and predicted phases of these elements, in the same method. Most of those were relaxed by a learned potential and then loosely by DFT, which in a few left the potential's cell as it was.", "The energies of the metals with a U, and of O₂, F₂ and Cl₂, each have a shift that is fitted to measured formation enthalpies.", "In our tests on fluorides of Cr and Co, the method favoured the metal's higher valence by about 0.2 eV per metal atom, which bears on the energy above the hull.", "A label such as Fe1 counts that element's sites, in the structure's order.", "The formation energy is relative to Fe's fitted energy, O₂'s fitted energy and F₂'s fitted energy.", "The relaxed crystal is itself among the listed phases, one from the Materials Project.", "Its gap is called direct or indirect in the zone of the magnetic cell, which is twice as large as the crystal's primitive cell and folds its bands.", "In our tests on five chlorides and bromides, the gap in r²SCAN with a U was up to 1.5 eV too narrow. We have tested no fluoride, whose gap may be several eV too narrow.", "r²SCAN+U can choose the wrong magnetic order, or give one to a crystal that really has none."], "caution": "Some of these results are doubtful; see the notes after them.", "values": {"formation_energy_eV_per_atom": -2.372, "energy_above_hull_meV_per_atom": 26, "band_gap_eV": 1.01, "gap_is_direct": true, "least_direct_gap_eV": 1.01, "density_g_per_cm3": 4.35, "volume_Å3_per_atom": 11.8, "magnetic_order": "antiferromagnetic", "kind_of_order_is_decided_in_this_method": true, "net_moment_μB_per_formula_unit": 0.0, "dimensions_of_bonding": 3, "is_polar": false, "nearest_neighbours_Å": {"Fe–O": 1.88, "Fe–F": 1.97}, "neighbours": {"Fe1": "2 O at 2.00 Å and 4 F at 2.12 Å [FeO₂F₄ octahedron, angles 84 to 96°]", "Fe2 and Fe3": "6 F at 1.97 to 2.12 Å [FeF₆ octahedron, angles 84 to 96°]", "Fe4": "2 O at 1.88 Å and 4 F (2 at 2.00 and 2 at 2.20 Å) [FeO₂F₄ octahedron, uneven bonds, angles 77 to 114°]", "O": "3 Fe (2 at 1.88 and 1 at 2.00 Å)", "F1, F3 and F4": "3 Fe at 1.97 to 2.12 Å", "F2": "3 Fe (1 at 2.00 and 2 at 2.20 Å)"}, "shortest_distances_of_other_pairs_Å": {"Fe–Fe": 3.15}, "lowest_mixture_of_other_formulas": [{"formula": "FeF2", "space_group": "P4_2/mnm", "share_of_atoms": 0.667, "formation_energy_eV_per_atom": -2.537, "structure_is_from": "the Materials Project"}, {"formula": "Fe2O3", "space_group": "R-3c", "share_of_atoms": 0.185, "formation_energy_eV_per_atom": -1.703, "structure_is_from": "the Materials Project"}, {"formula": "FeF3", "space_group": "R-3c", "share_of_atoms": 0.148, "formation_energy_eV_per_atom": -2.638, "structure_is_from": "the Materials Project"}], "energy_above_that_mixture_meV_per_atom": 26}, "structure": {"cell": {"a": 6.766, "b": 19.919, "c": 3.153}, "sites": [["Fe", "2a", 0, 0, 0], ["Fe", "2c", 0.5, 0, 0.5], ["Fe", "4i", 0, 0.3292, 0], ["Fe", "4j", 0, 0.152, 0.5], ["O", "4i", 0, 0.1006, 0], ["F", "4h", 0.2093, 0, 0.5], ["F", "4i", 0, 0.229, 0], ["F", "4i", 0, 0.4288, 0], ["F", "8q", 0.2094, 0.3292, 0.5]], "relaxed_in": "r²SCAN+U (U = 2.5 eV on Fe)", "before_relaxation": {"source": "a calculated one from the Alexandria database", "space_group": "Cmmm", "cell": {"a": 6.871, "b": 20.336, "c": 3.179}, "sites": [["Fe", "2a", 0, 0, 0], ["Fe", "2c", 0.5, 0, 0.5], ["Fe", "4i", 0, 0.3302, 0], ["Fe", "4j", 0, 0.1544, 0.5], ["O", "4i", 0, 0.102, 0], ["F", "4h", 0.2087, 0, 0.5], ["F", "4i", 0, 0.2289, 0], ["F", "4i", 0, 0.4293, 0], ["F", "8q", 0.2078, 0.3285, 0.5]]}}, "notes_on_the_results": {"notes": ["Through their 2 O and 4 F, Fe1 and Fe4 each share edges with 2 Fe, and corners with 8 Fe (Fe–O/F–Fe 123 to 134°). Through their 6 F, Fe2 and Fe3 each share edges with 2 Fe, and corners with 8 Fe (Fe–F–Fe 131 to 134°).", "Another structure of this formula, one from the Materials Project in space group C2/m, lies 12 meV per atom below the crystal. That structure has a formation energy of −2.384 eV per atom and 11.8 Å³ per atom, and is listed with 18 atoms in its primitive cell. On its own mesh of k-points, that structure's gap is 1.1 eV in r²SCAN+U (a full calculation may find another magnetic order, and a gap that differs by about 1 eV).", "In rougher runs, whose k-points may differ, another magnetic order lies only 1.9 meV per Fe above the one that is given, and has a gap in r²SCAN+U that is about 0.5 eV narrower.", "In its magnetic order, a distortion shifts atoms by up to 0.04 Å, which is averaged out in the structure that is given. Before that averaging, Fe4 has 2 O at 1.86 and 1.90 Å.", "Occupations of the d shells' natural orbitals, out of 1 for each spin, with U = 2.5 eV on Fe: Fe1, majority 1.00 × 3, 0.99, 0.97 and minority 0.99, 0.13, 0.06, 0.04, 0.03; Fe2, majority 1.00 × 4, 0.99 and minority 0.99, 0.10, 0.06, 0.03 × 2; Fe3, majority 1.00 × 3, 0.99 × 2 and minority 0.99, 0.10, 0.06, 0.03 × 2; Fe4, majority 0.99 × 5 and minority 0.24, 0.20, 0.13, 0.11, 0.09.", "The electrons with a U may settle in several states, and this is the lowest that a search found in this cell."]}, "run_times": {"relaxation_and_ground_state": ["The learned potential PET-OMat, first guess at the structure, which DFT may not use (18 atoms): 8 s on 4 vCPUs (AMD EPYC).", "r²SCAN+U single point, 27 runs: from 12 s (18 atoms, 84 k-points, light settings) to 33 s (18 atoms, 84 k-points, spin-polarised, light settings) on 4 vCPUs (AMD EPYC), summing to 12 min.", "r²SCAN+U single point, 28 runs (spin-polarised): from 8 s (36 atoms, 42 k-points, light settings) to 98 s (36 atoms, 120 k-points) on 16 vCPUs (AMD EPYC), summing to 12 min.", "r²SCAN+U search for the lowest filling of the orbitals, 3 runs (spin-polarised, light settings): from 75 s (36 atoms, 9 k-points) to 7.3 min (18 atoms, 15 k-points) on 4 vCPUs (AMD EPYC), summing to 13 min.", "r²SCAN+U relaxation, 8 runs (spin-polarised): from 18 s (18 atoms, 84 k-points, 6 steps) to 55 s (36 atoms, 30 k-points, 6 steps) on 16 vCPUs (AMD EPYC), summing to 4.6 min.", "r²SCAN+U single point, 3 runs (18 atoms, 48 k-points, spin-polarised): 88 s to 7.3 min each on 4 vCPUs (AMD EPYC), summing to 10 min.", "r²SCAN+U single point (36 atoms, 64 k-points, spin-polarised, light settings): 81 s on 16 vCPUs (AMD EPYC).", "r²SCAN+U single point with band energies, 2 runs (36 atoms, 120 k-points, spin-polarised): 61 s (bands at 43 k-points) and 62 s (bands at 22 k-points) on 16 vCPUs (AMD EPYC).", "Together these used 7.7 vCPU-hours."]}}